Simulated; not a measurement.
{"formula": "Sr2MnScSe5", "space_group": "Cmc2_1", "property": "magnetic ground state among collinear orders", "method": {"name": "r²SCAN+rVV10", "program": "dft", "known_error": "On metals of V to Ni other than oxides and halides in our tests, it told rightly whether a magnet has a net moment or is an antiferromagnet in 82 of 96, made strong magnets' net moments 14% too large on average, and gave moments to 13 of 22 that have no magnetic order. Its competing phases and elements may have used any of our builds. Put on one zero, their energies agreed within 0.13 meV per atom in nine of ten, but about one magnetic run in fifty ended in another state."}, "notes": ["The moments are spins alone, and a site's is that within a sphere whose radius is about 0.4 of its atom's shortest bond.", "A label such as Se1 counts that element's sites, in the structure's order.", "The polarisation is averaged over about 0.1 eV.", "Without a U, r²SCAN+rVV10 can turn an insulating sulfide or selenide with moments into a metal, as r²SCAN did GaV₄S₈ in our tests, though most such metals had no gap in HSE06 either.", "r²SCAN+rVV10 can give a metal moments that are too large, or that the real one lacks, and can choose the wrong order."], "caution": "Some of these results are doubtful; see the notes after them.", "values": {"magnetic_order": "ferromagnetic", "kind_of_order_is_decided_in_this_method": true, "net_moment_μB_per_formula_unit": 4.0, "magnetisation_T": 0.2, "site_moments_μB": {"Mn": 3.79, "Se1": -0.1, "Se5": -0.06}, "spin_polarisation_at_fermi_level_percent": 100, "whole_band_gap_of_the_insulating_spin_eV": 1.99, "list_of_orders": [{"order": "parallel spins", "energy_meV_per_magnetic_atom": 0}, {"order": "spins opposed in none of the Mn–Mn pairs at 4.05 Å, none at 6.65 Å and all at 9.18 Å", "energy_meV_per_magnetic_atom": 9.7}, {"order": "spins opposed in none of the Mn–Mn pairs at 4.05 Å, 1/4 at 6.65 Å and all at 9.18 Å", "energy_meV_per_magnetic_atom": 27}, {"order": "spins opposed in none of the Mn–Mn pairs at 4.05 Å, half at 6.65 Å and none at 9.18 Å", "energy_meV_per_magnetic_atom": 42}, {"order": "spins opposed in all of the Mn–Mn pairs at 4.05 Å, all at 6.65 Å and half at 9.18 Å", "energy_meV_per_magnetic_atom": 103}]}, "structure": {"cell": {"a": 4.048, "b": 17.907, "c": 12.622}, "sites": [["Sr", "4a", 0, 0.1274, 0], ["Sr", "4a", 0, 0.1208, 0.3633], ["Mn", "4a", 0, 0.4419, 0.1121], ["Sc", "4a", 0, 0.2054, 0.7021], ["Se", "4a", 0, 0.0461, 0.7177], ["Se", "4a", 0, 0.2954, 0.3432], ["Se", "4a", 0, 0.3106, 0.0509], ["Se", "4a", 0, 0.3507, 0.683], ["Se", "4a", 0, 0.5006, 0.943]], "relaxed_in": "r²SCAN+rVV10", "starting_structure": "a calculated one from the Alexandria database"}, "ground_state": {"method": "r²SCAN+rVV10", "program": "dft", "energy_above_hull_meV_per_atom": 58}, "notes_on_the_results": {"notes": ["By their coarse meshes of k-points, the list's energies can be several meV off.", "This is the lowest state found from ten collinear starts. The list's distances and energies, per Mn, are from rougher runs with fewer k-points, on the structure relaxed from parallel spins. With the full k-points, and relaxed only where that promised a gain, the best other state lies 6.5 meV per Mn higher. The list leaves out further states, from +45 up.", "It is a half-metal, with its gap in the minority spin."]}}